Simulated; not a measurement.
{"material": "HfO2 with Y on 12.5% of the cation sites and compensating vacancies on 3.12% of the O sites, with the dopants clustered on neighbouring sites, stress-free", "series": ["HfO2 with 4 Y on cation sites and 2 anion vacancies, in a cell of 32 formula units, stress-free: the dopants' arrangement changes", "HfO2 with 4 X on cation sites and 2 anion vacancies, in a cell of 32 formula units, with the dopants clustered on neighbouring sites, stress-free: the element X changes"], "method": "Plane-wave PAW DFT in our DFT code, with static nuclei, in a neutral periodic cell of 32 formula units, Hf28Y4O62. Structures were searched with the learned potential PET-MAD, which also proposed the steps, and relaxed on r²SCAN+rVV10's forces at the k-point (¼, ¼, ¼). Values in r²SCAN, PBEsol and LDA are each relaxed again in that functional, on its own lattice, and HSE06's are single points on the r²SCAN+rVV10 structures. Energies, gaps and charges are taken on four k-points that include Γ, after a search for lower electronic states, which also tries spin in the main method, and in the others if the gap is narrow. A gap is between the last filled and the first empty level there, a defect's included. The smooth cutoff is centred at 570 eV, or 510 eV in HSE06. The cell's edges are free and its angles held, but for the monoclinic phase's own. The polar phase's long axis is a, its polar and spacer layers alternate along b, and its polar axis is c. Space groups are those of the pure oxides. Each phase was tested for a plateau by relaxing its atoms further, towards 0.001 eV/Å, and then its cell if they moved, and any fall of over 0.5 meV per formula unit was kept. Coordinations are Hoppe's effective ones, with their weighted bond lengths. PET-MAD tried each compensating vacancy or guest anion on each site in turn, separately in each stress-free phase. With several such vacancies that reaches only a few of their arrangements, so a phase's lowest one may lie several to tens of meV per formula unit under the one that is given. The search for the tetragonal phase leans against forms in which Hf and Zr lose their eighth bond, and of two searches for a sevenfold phase, one that keeps it whole is preferred to one that half collapses. Two cells' levels are lined up by the mean electrostatic potential at their O atoms. There is no vibrational, surface or interface energy.", "known_errors": ["The checks against measurements give mean differences, for r²SCAN+rVV10 unless another method is named. Our marks were set beforehand. A value's is in brackets, and changes between compositions or stresses have to be within 50% of their size, with 80% going the right way.", "The polar phase's lattice constants, against measured ones of HfO2 with Ce, Y or Zr and of ZrO2: 0.6% off on 16 values (mark 1%). This met our marks.", "The HSE06 gap, against a film of Hf0.5Zr0.5O2: 6% too high on 1 value (mark 10%). This met our marks.", "The tetragonal phase's energy over the monoclinic's at 0 K, against the heats of that change in hot HfO2 and ZrO2: 28% too high on 2 values (mark 30%); the change is 98% off. This missed our marks.", "Whether the dopants with which one lab found a high remanent polarisation (Y, La, Sr, Ba, Nd, Sm and Er) favour polar over monoclinic HfO2, at 6.25%, more than those with a low one (Al, Ga, In, Mg, Co and Ni): 42 of 42 pairs go the right way. This met our marks. The order within either group wasn't tested.", "Which way HfO2's phases move with more Y, Sr, Ba, Mg or Ce, against experiment: 5 of 6 go the right way. This met our marks. The wrong one is Mg's.", "Other dopants weren't checked, nor the effects of vacancies or strain.", "VASP's r²SCAN+rVV10 differs by 6% on 23 energies (of 36 meV per formula unit on average).", "In undoped crystals, on 33 energies (of 47 meV per formula unit on average), the differences from the RPA are 6% for r²SCAN+rVV10, 33% for r²SCAN, 13% for PBEsol, 35% for LDA and 50% for HSE06.", "A doped cell's stress-free phases are searched twice, the second time harder. So a lower form may remain.", "Another quasi-random arrangement of the dopants changed 84 energies between phases by 24% on average, and 28 meV per formula unit at most."], "doubts": ["Some of these results are doubtful; see the notes after them."], "energy_over_the_polar_phase_meV_per_formula_unit": {"monoclinic (P2₁/c)": {"r²SCAN+rVV10": -24.9, "r²SCAN": -42.4, "PBEsol": -42.3, "LDA": -28.1, "HSE06": -52.8, "methods_agree_on_the_sign": "yes"}, "antipolar orthorhombic (Pbca)": {"r²SCAN+rVV10": -19.1, "r²SCAN": -17.0, "PBEsol": -13.3, "LDA": -11.3, "HSE06": -12.0, "methods_agree_on_the_sign": "yes"}, "tetragonal (P4₂/nmc)": {"r²SCAN+rVV10": -3.3, "r²SCAN": -2.3, "PBEsol": -5.1, "LDA": -13.8, "HSE06": -1.3, "methods_agree_on_the_sign": "too close to tell"}}, "lowest_of_these": {"r²SCAN+rVV10": "monoclinic", "r²SCAN": "monoclinic", "PBEsol": "monoclinic", "LDA": "monoclinic", "HSE06": "monoclinic"}, "changes": {"from": "HfO2 with Y on 12.5% of the cation sites and compensating vacancies on 3.12% of the O sites, stress-free", "the polar phase's own energy, in meV per formula unit": {"r²SCAN+rVV10": 8.9, "r²SCAN": 9.6, "PBEsol": 8.0, "LDA": 6.8, "HSE06": 8.3, "methods_agree_on_the_sign": "yes"}, "the monoclinic (P2₁/c) phase's energy over the polar phase's, in meV per formula unit": {"r²SCAN+rVV10": -5.2, "r²SCAN": -7.2, "PBEsol": -8.6, "LDA": -6.9, "HSE06": -9.2, "methods_agree_on_the_sign": "yes"}, "the antipolar orthorhombic (Pbca) phase's energy over the polar phase's, in meV per formula unit": {"r²SCAN+rVV10": -14.1, "r²SCAN": -13.9, "PBEsol": -10.3, "LDA": -8.3, "HSE06": -10.5, "methods_agree_on_the_sign": "yes"}, "the tetragonal (P4₂/nmc) phase's energy over the polar phase's, in meV per formula unit": {"r²SCAN+rVV10": 6.6, "r²SCAN": 1.4, "PBEsol": 4.2, "LDA": 7.9, "HSE06": 6.2, "methods_agree_on_the_sign": "too close to tell", "note": "In the other case the tetragonal cell has lost many of its eighth bonds."}, "the polar phase's gap, in eV": {"r²SCAN+rVV10": 0.19, "r²SCAN": 0.15, "PBEsol": 0.17, "LDA": 0.18, "HSE06": 0.21, "methods_agree_on_the_sign": "yes"}, "the polar phase's last filled and first empty levels, in eV": {"HSE06": [-0.04, 0.17]}}, "phases": {"polar orthorhombic (Pca2₁)": {"search": "PET-MAD relaxed 187 starts, of which 181 kept this phase, and r²SCAN+rVV10 refined 18.", "r²SCAN+rVV10": {"a_b_c_A": [5.231, 5.066, 5.104], "volume_per_cation_site_A3": 33.81, "by_element": {"Y": {"coordination": 6.5, "bond_A": 2.262, "bader_charge_e": 2.24}, "Hf": {"coordination": 6.6, "bond_A": 2.128, "bader_charge_e": 2.73}, "O": {"coordination": 3.4, "bond_A": 2.139, "bader_charge_e": -1.38}}, "mean_anion_shifts_from_fluorite_A": {"tetragonal_along_a": 0.295, "polar_along_c": 0.225, "antipolar_along_c": 0.217}, "rms_shift_from_the_pure_phase_A": 0.2}, "r²SCAN": {"a_b_c_A": [5.251, 5.075, 5.119]}, "PBEsol": {"a_b_c_A": [5.227, 5.063, 5.101]}, "LDA": {"a_b_c_A": [5.176, 5.025, 5.057]}, "gap_eV": {"r²SCAN+rVV10": 4.46, "r²SCAN": 4.48, "PBEsol": 4.0, "LDA": 4.0, "HSE06": 5.62}, "lowest_sites_found": [{"what": "anion vacancy", "bonded_sites": ["Hf", "Hf", "Y"], "nearest_dopant_A": 2.0, "nearest_vacancy_A": 5.8}, {"what": "anion vacancy", "bonded_sites": ["Hf", "Y", "Y"], "nearest_dopant_A": 2.1, "nearest_vacancy_A": 5.8}]}, "monoclinic (P2₁/c)": {"search": "PET-MAD relaxed 171 starts, of which 171 kept this phase, and r²SCAN+rVV10 refined 16.", "r²SCAN+rVV10": {"a_b_c_A": [5.31, 5.152, 5.191], "angles_deg": [90.0, 90.0, 98.9], "volume_per_cation_site_A3": 35.07, "by_element": {"Y": {"coordination": 6.1, "bond_A": 2.229, "bader_charge_e": 2.23}, "Hf": {"coordination": 6.6, "bond_A": 2.124, "bader_charge_e": 2.72}, "O": {"coordination": 3.4, "bond_A": 2.134, "bader_charge_e": -1.37}}}, "r²SCAN": {"a_b_c_A": [5.333, 5.17, 5.196], "angles_deg": [90.0, 90.0, 99.0]}, "PBEsol": {"a_b_c_A": [5.308, 5.152, 5.19], "angles_deg": [90.0, 90.0, 99.2]}, "LDA": {"a_b_c_A": [5.256, 5.106, 5.152], "angles_deg": [90.0, 90.0, 99.2]}, "gap_eV": {"r²SCAN+rVV10": 4.12, "r²SCAN": 4.2, "PBEsol": 3.73, "LDA": 3.66, "HSE06": 5.28}, "last_filled_and_first_empty_levels'_shifts_from_the_polar_phase_eV": {"HSE06": [-0.01, -0.34]}, "lowest_sites_found": [{"what": "anion vacancy", "bonded_sites": ["Hf", "Hf", "Y"], "nearest_dopant_A": 2.0, "nearest_vacancy_A": 5.6}, {"what": "anion vacancy", "bonded_sites": ["Hf", "Y", "Y"], "nearest_dopant_A": 2.0, "nearest_vacancy_A": 5.6}]}, "antipolar orthorhombic (Pbca)": {"search": "PET-MAD relaxed 171 starts, of which 171 kept this phase, and r²SCAN+rVV10 refined 6.", "r²SCAN+rVV10": {"a_b_c_A": [5.231, 5.039, 5.112], "volume_per_cation_site_A3": 33.68, "by_element": {"Y": {"coordination": 6.4, "bond_A": 2.271, "bader_charge_e": 2.24}, "Hf": {"coordination": 6.5, "bond_A": 2.123, "bader_charge_e": 2.72}, "O": {"coordination": 3.4, "bond_A": 2.134, "bader_charge_e": -1.37}}}, "r²SCAN": {"a_b_c_A": [5.243, 5.053, 5.127]}, "PBEsol": {"a_b_c_A": [5.227, 5.038, 5.109]}, "LDA": {"a_b_c_A": [5.18, 4.997, 5.063]}, "gap_eV": {"r²SCAN+rVV10": 4.54, "r²SCAN": 4.61, "PBEsol": 4.03, "LDA": 3.96, "HSE06": 5.69}, "last_filled_and_first_empty_levels'_shifts_from_the_polar_phase_eV": {"HSE06": [-0.03, 0.04]}, "lowest_sites_found": [{"what": "anion vacancy", "bonded_sites": ["Hf", "Hf", "Hf", "Hf"], "nearest_dopant_A": 4.1, "nearest_vacancy_A": 2.9}, {"what": "anion vacancy", "bonded_sites": ["Hf", "Hf", "Y"], "nearest_dopant_A": 2.0, "nearest_vacancy_A": 2.9}]}, "tetragonal (P4₂/nmc)": {"search": "PET-MAD relaxed 171 starts, of which 171 kept this phase, and r²SCAN+rVV10 refined 18.", "r²SCAN+rVV10": {"a_b_c_A": [5.158, 5.09, 5.082], "volume_per_cation_site_A3": 33.36, "by_element": {"Y": {"coordination": 6.9, "bond_A": 2.289, "bader_charge_e": 2.24}, "Hf": {"coordination": 6.7, "bond_A": 2.141, "bader_charge_e": 2.73}, "O": {"coordination": 3.4, "bond_A": 2.153, "bader_charge_e": -1.38}}, "rms_shift_from_the_pure_phase_A": 0.18, "share_of_Hf_and_Zr_with_eight_bonds_of_those_that_vacancies_allow": 0.95}, "r²SCAN": {"a_b_c_A": [5.193, 5.117, 5.093]}, "PBEsol": {"a_b_c_A": [5.165, 5.101, 5.078]}, "LDA": {"a_b_c_A": [5.092, 5.042, 5.035]}, "gap_eV": {"r²SCAN+rVV10": 4.82, "r²SCAN": 4.93, "PBEsol": 4.36, "LDA": 4.23, "HSE06": 5.99}, "last_filled_and_first_empty_levels'_shifts_from_the_polar_phase_eV": {"HSE06": [0.03, 0.39]}, "lowest_sites_found": [{"what": "anion vacancy", "bonded_sites": ["Hf", "Hf", "Hf", "Hf"], "nearest_dopant_A": 4.1, "nearest_vacancy_A": 5.7}, {"what": "anion vacancy", "bonded_sites": ["Hf", "Hf", "Y", "Y"], "nearest_dopant_A": 2.1, "nearest_vacancy_A": 5.7}]}, "non-polar orthorhombic (Pbcn)": {"search": "PET-MAD relaxed 347 starts, of which 167 kept this phase, and r²SCAN+rVV10 refined 18.", "not_found": "In r²SCAN+rVV10 it relaxed to a structure nearer to the polar phase. It ended 0.17 Å rms from the pure polar phase, with 1 atom over 0.7 Å from its sites, and 16% of the way to the tetragonal phase. That end lies at +4.8 meV per formula unit from the polar phase."}}, "r²SCAN+rVV10_structure_of_the_polar_phase": {"cell_A": [[10.463, 0.0, 0.0], [0.0, 10.131, 0.0], [0.0, 0.0, 10.208]], "fractional_positions": {"Y": "0.0015 0.0055 0.9949; 0.0020 0.2420 0.2501; 0.2628 0.0012 0.2646; 0.2587 0.2334 0.0186", "Hf": "0.0165 0.0076 0.4998; 0.9855 0.2385 0.7459; 0.9891 0.5125 0.0109; 0.0125 0.5003 0.5065; 0.9806 0.7361 0.2724; 0.9820 0.7401 0.7485; 0.2341 0.0085 0.7527; 0.2681 0.2408 0.5007; 0.2358 0.5076 0.2479; 0.2402 0.5160 0.7335; 0.2647 0.7356 0.9952; 0.2638 0.7432 0.4927; 0.5163 0.0093 0.9975; 0.5200 0.0126 0.4992; 0.4928 0.2466 0.2535; 0.4785 0.2419 0.7532; 0.5156 0.5070 0.9932; 0.5186 0.5084 0.4984; 0.4841 0.7409 0.2417; 0.4826 0.7449 0.7468; 0.7405 0.0161 0.2448; 0.7323 0.0118 0.7468; 0.7682 0.2454 0.9984; 0.7686 0.2400 0.4980; 0.7311 0.5110 0.2468; 0.7309 0.5048 0.7469; 0.7630 0.7451 0.9958; 0.7591 0.7451 0.5040", "O": "0.1316 0.1006 0.1336; 0.1306 0.1325 0.3902; 0.1338 0.1396 0.6270; 0.1161 0.1464 0.8691; 0.1081 0.4005 0.1230; 0.1752 0.3974 0.4159; 0.0739 0.4063 0.6765; 0.1231 0.6652 0.1314; 0.1114 0.6228 0.3773; 0.1349 0.6465 0.6237; 0.1158 0.5982 0.8793; 0.1488 0.8728 0.3953; 0.0674 0.9035 0.6709; 0.1781 0.8874 0.9107; 0.4023 0.1111 0.1288; 0.3849 0.1181 0.3864; 0.3839 0.1069 0.6290; 0.3691 0.0970 0.8761; 0.3267 0.3388 0.2029; 0.4339 0.3470 0.4357; 0.3132 0.3418 0.6785; 0.4155 0.3540 0.9191; 0.3804 0.5942 0.1193; 0.3648 0.6120 0.3697; 0.3821 0.6073 0.6172; 0.3628 0.6079 0.8658; 0.3283 0.8319 0.1562; 0.4173 0.8567 0.4091; 0.3191 0.8448 0.6625; 0.4351 0.8401 0.9202; 0.6383 0.1502 0.1244; 0.6265 0.1452 0.3743; 0.6326 0.1453 0.6239; 0.6121 0.1454 0.8744; 0.5736 0.4101 0.1697; 0.6815 0.4075 0.4196; 0.5647 0.4086 0.6758; 0.6764 0.4066 0.9207; 0.6324 0.6470 0.1234; 0.6133 0.6473 0.3747; 0.6317 0.6427 0.6260; 0.6127 0.6467 0.8736; 0.5823 0.9041 0.1725; 0.6780 0.9077 0.4250; 0.5695 0.9072 0.6730; 0.6880 0.9142 0.9261; 0.8734 0.1215 0.1236; 0.8718 0.1007 0.3772; 0.8824 0.1035 0.6227; 0.8584 0.1164 0.8666; 0.8375 0.3741 0.1518; 0.9266 0.3439 0.4320; 0.8176 0.3418 0.6736; 0.9407 0.3457 0.9162; 0.8765 0.6226 0.1331; 0.8628 0.6085 0.3768; 0.8828 0.6046 0.6270; 0.8534 0.6008 0.8777; 0.8589 0.8670 0.1703; 0.9207 0.8397 0.4360; 0.8163 0.8395 0.6818; 0.9322 0.8195 0.9211"}}, "notes_on_the_results": {"doubts": ["Of the Hf and Zr that could have eight bonds in the tetragonal cell, fewer keep them in r²SCAN (57%) and PBEsol (62%) than in r²SCAN+rVV10 (95%). So that cell has distorted there, and part of the difference between the functionals is one of structure."]}, "run_times": ["one phase's search with PET-MAD, and its r²SCAN+rVV10 relaxations in our DFT code, 10 runs (94 atoms): 617 to 6,470 s each on 8 vCPUs (AMD EPYC, AMD EPYC 9755, Intel Xeon).", "tighter r²SCAN+rVV10 relaxations of the phases in our DFT code, 4 runs (94 atoms): 59 to 95 s each on 8 vCPUs (AMD EPYC 9755).", "r²SCAN+rVV10 single points in our DFT code, with a search for lower electronic states and Bader charges (94 atoms): 3,561 s on 8 vCPUs (AMD EPYC 9755).", "the phases, bands and saddle relaxed again in r²SCAN, in our DFT code, with steps from PET-MAD (94 atoms): 2,243 s on 8 vCPUs (AMD EPYC 9755).", "tighter r²SCAN relaxations of the phases in our DFT code (94 atoms): 251 s on 8 vCPUs (AMD EPYC 9755).", "r²SCAN single points in our DFT code, with a search for lower electronic states (94 atoms): 795 s on 8 vCPUs (AMD EPYC 9755).", "the phases, bands and saddle relaxed again in PBEsol, in our DFT code, with steps from PET-MAD (94 atoms): 1,671 s on 8 vCPUs (AMD EPYC 9755).", "tighter PBEsol relaxations of the phases in our DFT code (94 atoms): 290 s on 8 vCPUs (Intel Xeon 6975P-C).", "PBEsol single points in our DFT code, with a search for lower electronic states (94 atoms): 249 s on 8 vCPUs (AMD EPYC 9755).", "the phases, bands and saddle relaxed again in LDA, in our DFT code, with steps from PET-MAD (94 atoms): 1,589 s on 8 vCPUs (AMD EPYC 9755).", "tighter LDA relaxations of the phases in our DFT code (94 atoms): 309 s on 8 vCPUs (AMD EPYC 9755).", "LDA single points in our DFT code, with a search for lower electronic states (94 atoms): 145 s on 8 vCPUs (AMD EPYC 9755).", "HSE06 single points in our DFT code, with a search for lower electronic states (94 atoms): 71 s on one H100."]}